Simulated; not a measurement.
{"formula": "PbBr2", "space_group": "Pnma", "property": "electric field gradients and quadrupole couplings", "method": {"name": "r²SCAN+rVV10", "program": "dft", "known_error": "In our tests on 74 crystals, 83 quadrupole couplings of various elements lay typically 10% from the measured ones, and within 25% four times in five, though small ones can be far off."}, "notes": ["The gradients are for atoms at rest. Vzz is the tensor's principal value of largest size. A coupling is the size of eQVzz/h, for the isotope's tabulated quadrupole moment Q (Stone, IAEA, INDC(NDS)-0833, 2021). A site's number counts its element's sites in the structure's order.", "Spin–orbit coupling is left out, which can move the gradients at and beside Pb. In our tests it moved some heavy elements' by next to nothing, and Bi's in Bi₂Se₃ by over half.", "We haven't compared a gradient at Pb with measurement, so the known error doesn't cover it.", "The remaining notes are on the crystal's structure and ground state.", "Without spin–orbit coupling, the gap in r²SCAN+rVV10 of a halide of Tl or Pb is typically about 10% too narrow.", "With spin–orbit coupling a gap in r²SCAN+rVV10 is usually too narrow, so it needn't be nearer the real one than the gap without."], "values": {"sites": {"Pb": {"Vzz_1e21_V_per_m2": 4.71, "asymmetry": 0.8}, "Br1": {"Vzz_1e21_V_per_m2": 5.44, "asymmetry": 0.54, "Vzz_axis": "towards a neighbouring Pb", "isotope": "79Br", "quadrupole_coupling_size_MHz": 40.6, "highest_NQR_line_MHz": 21.2}, "Br2": {"Vzz_1e21_V_per_m2": -8.1, "asymmetry": 0.13, "Vzz_axis": "at 88° to its shortest bond (to Pb)", "isotope": "79Br", "quadrupole_coupling_size_MHz": 60.4, "highest_NQR_line_MHz": 30.3}}}, "structure": {"cell": {"a": 8.005, "b": 4.725, "c": 9.581}, "sites": [["Pb", "4c", 0.2344, 0.25, 0.0896], ["Br", "4c", 0.0172, 0.25, 0.8384], ["Br", "4c", 0.1419, 0.25, 0.4206]], "relaxed_in": "r²SCAN+rVV10", "starting_structure": "a calculated one from the Materials Project"}, "ground_state": {"method": "r²SCAN+rVV10", "program": "dft", "energy_above_hull_meV_per_atom": 0, "magnetic_order": "none"}, "notes_on_the_results": {"notes": ["By Löwdin's projections, Br1's p orbital along the axis of Vzz holds 1.75 electrons, and the two across it 1.83 each on average; Br2's p orbital along the axis of Vzz holds 1.85 electrons, and the two across it 1.77 each on average. These counts move charge from anions to cations, so they compare only between sites with like neighbours, and to about 0.03 electron. In our tests an imbalance of under 0.2 electron followed the gradient poorly."]}, "run_times": {"this_property": ["r²SCAN+rVV10 single point with electric field gradients (12 atoms, 108 k-points): 17 s on 4 vCPUs (AMD EPYC).", "r²SCAN+rVV10 single point (12 atoms, 108 k-points): 20 s on 4 vCPUs (AMD EPYC).", "Together these used 2.5 vCPU-minutes."]}}